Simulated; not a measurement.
{"formula": "BaCaMg2In4", "space_group": "R-3m", "property": "electric field gradients and quadrupole couplings", "method": {"name": "r²SCAN", "program": "dft", "known_error": "In our tests on 74 crystals, 83 quadrupole couplings of various elements lay typically 10% from the measured ones, and within 25% four times in five, though small ones can be far off."}, "notes": ["The gradients are for atoms at rest. Vzz is the tensor's principal value of largest size. A coupling is the size of eQVzz/h, for the isotope's tabulated quadrupole moment Q (Stone, IAEA, INDC(NDS)-0833, 2021). A site's number counts its element's sites in the structure's order.", "Spin–orbit coupling is left out, which can move the gradients at and beside In. In our tests it moved some heavy elements' by next to nothing, and Bi's in Bi₂Se₃ by over half."], "caution": "Some of these results are doubtful; see the notes after them.", "values": {"sites": {"Ba": {"Vzz_1e21_V_per_m2": 0.29, "asymmetry": 0.0, "isotope": "137Ba", "quadrupole_coupling_size_MHz": 1.65, "highest_NQR_line_MHz": 0.824}, "Ca": {"Vzz_1e21_V_per_m2": -0.95, "asymmetry": 0.0, "isotope": "43Ca", "quadrupole_coupling_size_MHz": 0.933, "highest_NQR_line_MHz": 0.2}, "Mg": {"Vzz_1e21_V_per_m2": 1.5, "asymmetry": 0.0, "isotope": "25Mg", "quadrupole_coupling_size_MHz": 7.21, "highest_NQR_line_MHz": 2.16}, "In1": {"Vzz_1e21_V_per_m2": 6.6, "asymmetry": 0.0, "Vzz_axis": "along c", "isotope": "115In", "quadrupole_coupling_size_MHz": 123, "highest_NQR_line_MHz": 20.5}, "In2": {"Vzz_1e21_V_per_m2": -5.88, "asymmetry": 0.0, "Vzz_axis": "along c (towards a neighbouring Ca)", "isotope": "115In", "quadrupole_coupling_size_MHz": 110, "highest_NQR_line_MHz": 18.3}}}, "structure": {"cell": {"a": 4.993, "c": 32.792}, "sites": [["Ba", "3a", 0, 0, 0], ["Ca", "3b", 0, 0, 0.5], ["Mg", "6c", 0, 0, 0.2316], ["In", "6c", 0, 0, 0.1206], ["In", "6c", 0, 0, 0.4009]], "relaxed_in": "r²SCAN", "starting_structure": "a calculated one from the Alexandria database"}, "ground_state": {"method": "r²SCAN", "program": "dft", "energy_above_hull_meV_per_atom": 83, "magnetic_order": "none"}, "notes_on_the_results": {"notes": ["By Löwdin's projections, In1's p orbital along the axis of Vzz holds 0.80 electrons, and the two across it 0.90 each on average; In2's p orbital along the axis of Vzz holds 0.87 electrons, and the two across it 0.78 each on average. These counts move charge from anions to cations, so they compare only between sites with like neighbours, and to about 0.03 electron. In our tests an imbalance of under 0.2 electron followed the gradient poorly.", "At Ba, Ca and Mg, a coarser mesh of k-points may change the gradient by up to a quarter, or by 0.04 × 10²¹ V/m² where it is small."]}, "run_times": {"this_property": ["r²SCAN single point with electric field gradients, 2 runs (8 atoms): 11 s (968 k-points) and 18 s (2,646 k-points) on 16 vCPUs (AMD EPYC).", "r²SCAN single point (8 atoms, 400 k-points): 22 s on 4 vCPUs (AMD EPYC).", "Together these used 9.2 vCPU-minutes."]}}